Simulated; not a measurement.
{"formula": "Cs2TlRhF6", "space_group": "Fm-3m", "property": "relaxed structure and formation energy", "method": {"name": "r²SCAN", "program": "our DFT code", "known_error": "On oxides and halides in our tests, it missed measured formation enthalpies by 0.07 eV per atom and volumes by 1% on average. Its competing phases and elements may have used any of our builds. Put on one zero, their energies agreed within 0.13 meV per atom in nine of ten, but about one magnetic run in fifty ended in another state."}, "notes": ["A learned potential took the relaxation's first steps, and DFT finished it. No distortion of lower symmetry was looked for, except any that an order of spins or orbitals brings, so the crystal may be unstable against one.", "The values with spin–orbit coupling rest on a further run, with no atom moved. All the others leave it out. In our tests on six compounds, our DFT code and VASP differed by 0.01 eV per atom on average in the coupling's effect on the formation energy.", "The hull is built from a list of measured and predicted phases of these elements, in the same method. Most of those were relaxed by a learned potential and then loosely by DFT, which in a few left the potential's cell as it was.", "In our tests the cohesive energies of 22 transition metals missed by 0.4 eV per atom on average, and a compound carries its elements' errors in proportion.", "Without spin–orbit coupling, which lowers free atoms of Tl, Pb, Bi and Po, the cohesive energy is too high.", "The formation energy is relative to bcc Cs, hcp Tl, fcc Rh and F₂ molecules.", "Our list of phases has no other structure of this formula, so none was compared.", "The relaxed crystal is itself among the listed phases, one from the Materials Project.", "In our tests on compounds of Rh, Ir, Pd, Pt or Au with oxygen or a halogen, the gap in r²SCAN was typically 30 to 50% narrower than HSE06's, which may itself be too wide.", "With spin–orbit coupling a gap in r²SCAN is usually too narrow, so it needn't be nearer the real one than the gap without."], "values": {"formation_energy_eV_per_atom": -2.416, "energy_above_hull_meV_per_atom": 0, "cohesive_energy_eV_per_atom": 3.83, "band_gap_eV": 2.53, "gap_is_direct": false, "least_direct_gap_eV": 2.55, "density_g_per_cm3": 5.81, "volume_Å3_per_atom": 19.65, "magnetic_order": "none", "formation_energy_with_spin_orbit_eV_per_atom": -2.399, "band_gap_with_spin_orbit_eV": 2.3, "least_direct_gap_with_spin_orbit_eV": 2.32, "dimensions_of_bonding": 3, "is_polar": false, "nearest_neighbours_Å": {"Rh–F": 1.99, "Tl–F": 2.62, "Cs–F": 3.28}, "neighbours": {"Cs": "12 F at 3.28 Å [CsF₁₂ cuboctahedron]", "Tl": "6 F at 2.62 Å [TlF₆ octahedron]", "Rh": "6 F at 1.99 Å [RhF₆ octahedron]", "F": "1 Rh at 1.99 Å, 1 Tl at 2.62 Å (Rh–F–Tl 180°) and 4 Cs at 3.28 Å"}, "shortest_distances_of_other_pairs_Å": {"Cs–Tl": 4.0, "Cs–Rh": 4.0}, "lowest_mixture_of_other_formulas": [{"formula": "Cs3RhF6", "space_group": "C2/m", "share_of_atoms": 0.667, "formation_energy_eV_per_atom": -2.61, "structure_is_from": "OQMD"}, {"formula": "Tl3RhF6", "space_group": "C2/m", "share_of_atoms": 0.333, "formation_energy_eV_per_atom": -1.935, "structure_is_by_analogy": true}], "energy_above_that_mixture_meV_per_atom": -31}, "structure": {"cell": {"a": 9.228}, "sites": [["Cs", "8c", 0.25, 0.25, 0.25], ["Tl", "4a", 0, 0, 0], ["Rh", "4b", 0.5, 0.5, 0.5], ["F", "24e", 0.2841, 0, 0]], "relaxed_in": "r²SCAN", "before_relaxation": {"source": "a calculated one from the Materials Project", "space_group": "Fm-3m", "cell": {"a": 9.399}, "sites": [["Cs", "8c", 0.25, 0.25, 0.25], ["Tl", "4a", 0, 0, 0], ["Rh", "4b", 0.5, 0.5, 0.5], ["F", "24e", 0.284, 0, 0]]}}, "notes_on_the_results": {"notes": ["Through its 6 F, Tl shares corners with 6 Rh. Through its 6 F, Rh shares corners with 6 Tl. That count leaves out Cs.", "No moments survive from a start with parallel spins.", "The band gap is indirect, from X to a point near k = (0.48, 0.48, 0). The least direct gap lies at a point near k = (0.48, 0.48, 0). Here k is in the reciprocal axes of the conventional cell."]}, "run_times": {"relaxation_and_ground_state": ["Our DFT code, r²SCAN single point, 3 runs (10 atoms): from 5 s (3×3×3 k-mesh) to 8 s (4×4×4 k-mesh, spin-polarised) on 4 vCPUs (Intel Xeon), summing to 20 s.", "Our DFT code, r²SCAN relaxation (10 atoms, 4×4×4 k-mesh, 5 steps): 9 s on 4 vCPUs (Intel Xeon).", "Our DFT code, r²SCAN single point with band energies, 3 runs (10 atoms, 4×4×4 k-mesh): from 7 s (bands at 33 k-points) to 9 s (bands at 22 k-points) on 4 vCPUs, summing to 23 s.", "Our DFT code, r²SCAN+SOC single point with band energies (10 atoms, 3×3×3 k-mesh, bands at 9 k-points): 10 s on 4 vCPUs (Intel Xeon).", "Our DFT code, r²SCAN+SOC single point with band energies (10 atoms, 3×3×3 k-mesh, with a search for the band edges over many further k-points): 5 s on 16 vCPUs (Intel Xeon).", "Together these used 5.5 vCPU-minutes."]}}